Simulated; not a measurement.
{"formula": "Sr2YAu2", "space_group": "P4/mbm", "property": "Bader charges", "method": {"name": "r²SCAN, with Bader's analysis of the density", "program": "our DFT code", "known_error": "In our tests on over 100 crystals, our DFT code's and VASP's mean charges of an element differed by 0.01 e in the median, and by about 0.3 e at most, in perchlorates, where our DFT code's match a calculation with all the electrons."}, "notes": ["A Bader charge is not an oxidation state: in a salt it's usually smaller, and in an alloy it also counts how the atoms share the space.", "Our own script averages the atoms' charges, and gives any maximum of the density on a bond between two like atoms of a non-metal or metalloid to those atoms.", "Electrons between the atoms, as in an electride, count as an atom's unless the density has a maximum there.", "The values leave out spin–orbit coupling."], "structure": {"cell": {"a": 8.013, "c": 4.637}, "sites": [["Sr", "4g", 0.1642, 0.6642, 0], ["Y", "2b", 0, 0, 0.5], ["Au", "4h", 0.3621, 0.8621, 0.5]], "relaxed_in": "r²SCAN", "starting_structure": "a calculated one from the Alexandria database"}, "values": {"mean_charges_e": {"Sr": 1.3, "Y": 0.87, "Au": -1.73}, "mean_basin_volumes_Å3": {"Sr": 20.7, "Y": 29.7, "Au": 38.9}}, "ground_state": {"method": "r²SCAN", "program": "our DFT code", "energy_above_hull_meV_per_atom": 98, "magnetic_order": "none"}, "run_times": {"this_property": ["Our DFT code, r²SCAN single point with Bader charges (10 atoms, 300 k-points): 37 s on 4 vCPUs (Intel Xeon)."]}}